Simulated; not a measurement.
{"material": "amorphous Al₀.₉Be₀.₁O₁.₂₄N₀.₁₄ on GaN", "family": "amorphous insulators on GaN and silicon carbide", "design": {"channel": "GaN", "host": "Al", "guest": "Be", "share": 0.1, "nitrogen": 0.1}, "what": "one periodic stack of amorphous Al₀.₉Be₀.₁O₁.₂₄N₀.₁₄ and GaN(0001), with two interfaces", "formula": "Al51Be6Ga120H18N129O78", "method": "Quenched from the melt with the learned potential PET-MAD, and partly relaxed in r²SCAN with the channel's inner planes held. The barriers use this stack's line-up, HSE06 edges for the channel, and dielectric-dependent PBE0 edges for the vibrating glass. The channel is two mirrored halves, whose backs are capped with hydrogen and face each other across a gap.", "check_against_measurements": {"summary": "Barriers for holes were compared with 18 photoemission values from three groups, mostly of simple oxides on GaN. A change of insulator within one group's values was 0.63 eV off, against 1.03 eV for predicting no change, but among the metal oxides alone it was hardly better than predicting no change. Barriers for electrons failed the same check (1.6 eV off, no better than no change), and oxynitrides, the interface's own dipole and the other properties are unchecked.", "properties": {"barrier for holes": {"bar": "missed, with an error in a change of 0.63 eV, where 0.5 was allowed and predicting no change gives 1.03", "least_change_taken_as_resolved": "0.65 eV"}}, "failed": {"barrier for electrons": "an error in a change of 1.63 eV, against a bar of 0.50 and 1.60 for predicting no change"}}, "known_limit": "Against 12 measured cases on GaN and SiC, ten of this method's conduction edges were within about 0.8 eV, as often high as low. MgO's was about 3 eV too low, and that of an oxide of Al and Ti 1.5 eV too high. So a change in the barrier for electrons between insulators was no better than predicting none.", "caveats": ["By our own rule, a cell is partly crystallised if its cations' strongest Bragg peak is over half a perfect crystal's. Glassy ones have 0.15 to 0.4 of it, and some lie between.", "The hybrid's gaps of these glasses can miss those of real films by about 2 eV either way. Silica's is 9.9 eV against a measured 8.9 (Afanas'ev and Stesmans, 2000), and MgO's barriers on GaN are 2.3 eV for holes and 0.1 for electrons, against a measured 1.2 and 2.8 (Supardan and colleagues, 2019)."], "against_photoemission": "This very pair wasn't compared. In the check's Al₂O₃ on GaN, the insulator's conduction edge over the channel's valence edge is 0.13 eV above the median of 3 series of measurements (whose values span 0.8 eV), and the barrier for holes is within 0.1 eV of the median of 2 series of measurements (whose values span 0.8 eV). Nitrogen moves the valence edge, and this design may miss by another amount.", "quench_ps": 14.1, "partly_crystallised": false, "strongest_bragg_peak_of_the_cations": 0.175, "barriers_ev": {"electrons": 2.082, "holes": 1.287}, "r2scan_gap_at_one_k_point_ev": 1.144, "largest_force_left_ev_angstrom": 0.037, "structure_from_learned_potential": {"lattice_angstrom": [[9.567, 5.524, 0.0], [-9.567, 5.524, 0.0], [0.0, 0.0, 47.434]], "sites_fractional": [["Ga", 0.0048, 0.5048, 0.5903], ["Ga", 0.1681, 0.8323, 0.5897], ["Ga", 0.0074, 0.0063, 0.5962], ["Ga", 0.1643, 0.3353, 0.588], ["Ga", 0.337, 0.6705, 0.5908], ["Ga", 0.3353, 0.1745, 0.59], ["Ga", 0.5022, 0.505, 0.5931], ["Ga", 0.6631, 0.8404, 0.5917], ["Ga", 0.4993, 0.0048, 0.5919], ["Ga", 0.6667, 0.3351, 0.589], ["Ga", 0.8379, 0.6692, 0.5932], ["Ga", 0.8316, 0.1659, 0.5912], ["N", 0.1687, 0.6667, 0.5766], ["N", 0.3294, 0.0038, 0.5769], ["N", 0.1639, 0.1677, 0.5774], ["N", 0.3356, 0.5023, 0.5778], ["N", 0.4972, 0.8376, 0.5765], ["N", 0.5037, 0.3417, 0.5769], ["N", 0.6699, 0.6721, 0.5807], ["N", 0.8393, 0.0016, 0.5797], ["N", 0.669, 0.1692, 0.5775], ["N", 0.8365, 0.5038, 0.5784], ["N", 0.0003, 0.8372, 0.58], ["N", 0.9965, 0.3345, 0.5774], ["Ga", 0.1674, 0.6667, 0.536], ["Ga", 0.3333, 0.0004, 0.5365], ["Ga", 0.1656, 0.1653, 0.5366], ["Ga", 0.3345, 0.5009, 0.5366], ["Ga", 0.4994, 0.834, 0.5363], ["Ga", 0.4999, 0.3345, 0.5362], ["Ga", 0.6669, 0.6673, 0.5378], ["Ga", 0.8353, 0.0001, 0.5378], ["Ga", 0.6666, 0.166, 0.5365], ["Ga", 0.8341, 0.5009, 0.5367], ["Ga", 1.0, 0.8348, 0.5377], ["Ga", 0.9989, 0.3332, 0.5362], ["N", 0.0, 0.5, 0.5233], ["N", 0.1667, 0.8333, 0.5233], ["N", 0.0, 0.0, 0.5233], ["N", 0.1667, 0.3333, 0.5233], ["N", 0.3333, 0.6667, 0.5233], ["N", 0.3333, 0.1667, 0.5233], ["N", 0.5, 0.5, 0.5233], ["N", 0.6667, 0.8333, 0.5233], ["N", 0.5, 0.0, 0.5233], ["N", 0.6667, 0.3333, 0.5233], ["N", 0.8333, 0.6667, 0.5233], ["N", 0.8333, 0.1667, 0.5233], ["Ga", 0.0, 0.5, 0.482], ["Ga", 0.1667, 0.8333, 0.482], ["Ga", 0.0, 0.0, 0.482], ["Ga", 0.1667, 0.3333, 0.482], ["Ga", 0.3333, 0.6667, 0.482], ["Ga", 0.3333, 0.1667, 0.482], ["Ga", 0.5, 0.5, 0.482], ["Ga", 0.6667, 0.8333, 0.482], ["Ga", 0.5, 0.0, 0.482], ["Ga", 0.6667, 0.3333, 0.482], ["Ga", 0.8333, 0.6667, 0.482], ["Ga", 0.8333, 0.1667, 0.482], ["N", 0.1667, 0.6667, 0.4685], ["N", 0.3333, 1.0, 0.4685], ["N", 0.1667, 0.1667, 0.4685], ["N", 0.3333, 0.5, 0.4685], ["N", 0.5, 0.8333, 0.4685], ["N", 0.5, 0.3333, 0.4685], ["N", 0.6667, 0.6667, 0.4685], ["N", 0.8333, 1.0, 0.4685], ["N", 0.6667, 0.1667, 0.4685], ["N", 0.8333, 0.5, 0.4685], ["N", 0.0, 0.8333, 0.4685], ["N", 1.0, 0.3333, 0.4685], ["Ga", 0.1667, 0.6667, 0.4272], ["Ga", 0.3333, 1.0, 0.4272], ["Ga", 0.1667, 0.1667, 0.4272], ["Ga", 0.3333, 0.5, 0.4272], ["Ga", 0.5, 0.8333, 0.4272], ["Ga", 0.5, 0.3333, 0.4272], ["Ga", 0.6667, 0.6667, 0.4272], ["Ga", 0.8333, 1.0, 0.4272], ["Ga", 0.6667, 0.1667, 0.4272], ["Ga", 0.8333, 0.5, 0.4272], ["Ga", 0.0, 0.8333, 0.4272], ["Ga", 1.0, 0.3333, 0.4272], ["N", 0.0, 0.5, 0.4138], ["N", 0.1667, 0.8333, 0.4138], ["N", 0.0, 0.0, 0.4138], ["N", 0.1667, 0.3333, 0.4138], ["N", 0.3333, 0.6667, 0.4138], ["N", 0.3333, 0.1667, 0.4138], ["N", 0.5, 0.5, 0.4138], ["N", 0.6667, 0.8333, 0.4138], ["N", 0.5, 0.0, 0.4138], ["N", 0.6667, 0.3333, 0.4138], ["N", 0.8333, 0.6667, 0.4138], ["N", 0.8333, 0.1667, 0.4138], ["Ga", 0.0, 0.5, 0.3725], ["Ga", 0.1667, 0.8333, 0.3725], ["Ga", 0.0, 0.0, 0.3725], ["Ga", 0.1667, 0.3333, 0.3725], ["Ga", 0.3333, 0.6667, 0.3725], ["Ga", 0.3333, 0.1667, 0.3725], ["Ga", 0.5, 0.5, 0.3725], ["Ga", 0.6667, 0.8333, 0.3725], ["Ga", 0.5, 0.0, 0.3725], ["Ga", 0.6667, 0.3333, 0.3725], ["Ga", 0.8333, 0.6667, 0.3725], ["Ga", 0.8333, 0.1667, 0.3725], ["N", 0.1667, 0.6667, 0.359], ["N", 0.3333, 1.0, 0.359], ["N", 0.1667, 0.1667, 0.359], ["N", 0.3333, 0.5, 0.359], ["N", 0.5, 0.8333, 0.359], ["N", 0.5, 0.3333, 0.359], ["N", 0.6667, 0.6667, 0.359], ["N", 0.8333, 1.0, 0.359], ["N", 0.6667, 0.1667, 0.359], ["N", 0.8333, 0.5, 0.359], ["N", 0.0, 0.8333, 0.359], ["N", 1.0, 0.3333, 0.359], ["H", 0.3333, 1.0, 0.3375], ["H", 0.1667, 0.1667, 0.3375], ["H", 0.3333, 0.5, 0.3375], ["H", 0.5, 0.8333, 0.3375], ["H", 0.6667, 0.6667, 0.3375], ["H", 0.6667, 0.1667, 0.3375], ["H", 0.8333, 0.5, 0.3375], ["H", 0.0, 0.8333, 0.3375], ["H", 1.0, 0.3333, 0.3375], ["Ga", 0.002, 0.5001, 0.0006], ["Ga", 0.1777, 0.841, 0.002], ["Ga", 0.0038, 0.009, 0.0007], ["Ga", 0.1716, 0.3357, 0.0021], ["Ga", 0.3349, 0.6686, 0.0019], ["Ga", 0.338, 0.1681, 0.0004], ["Ga", 0.5025, 0.4991, 0.0012], ["Ga", 0.6634, 0.8291, 0.9979], ["Ga", 0.506, 0.0065, 0.0003], ["Ga", 0.6703, 0.3422, 0.0007], ["Ga", 0.8457, 0.6747, 0.998], ["Ga", 0.8366, 0.1702, 0.9993], ["N", 0.1689, 0.6692, 0.0143], ["N", 0.3404, 0.0056, 0.0146], ["N", 0.1721, 0.1693, 0.0139], ["N", 0.3376, 0.5023, 0.0148], ["N", 0.503, 0.8363, 0.0132], ["N", 0.4993, 0.3338, 0.0148], ["N", 0.674, 0.6679, 0.0118], ["N", 0.8298, 0.9987, 0.0121], ["N", 0.6739, 0.1748, 0.0133], ["N", 0.8402, 0.5086, 0.0136], ["N", 0.0076, 0.8423, 0.0133], ["N", 0.0016, 0.333, 0.0141], ["Ga", 0.1667, 0.6666, 0.0552], ["Ga", 0.3346, 0.0011, 0.0553], ["Ga", 0.1678, 0.1669, 0.0551], ["Ga", 0.334, 0.5002, 0.0554], ["Ga", 0.5008, 0.834, 0.0546], ["Ga", 0.4997, 0.3332, 0.0553], ["Ga", 0.6684, 0.6671, 0.054], ["Ga", 0.8322, 0.9997, 0.0542], ["Ga", 0.6681, 0.1681, 0.0545], ["Ga", 0.8344, 0.5016, 0.0546], ["Ga", 0.0005, 0.8341, 0.0546], ["Ga", 0.9995, 0.3331, 0.055], ["N", 0.0, 0.5, 0.0682], ["N", 0.1667, 0.8333, 0.0682], ["N", 0.0, 0.0, 0.0682], ["N", 0.1667, 0.3333, 0.0682], ["N", 0.3333, 0.6667, 0.0682], ["N", 0.3333, 0.1667, 0.0682], ["N", 0.5, 0.5, 0.0682], ["N", 0.6667, 0.8333, 0.0682], ["N", 0.5, 0.0, 0.0682], ["N", 0.6667, 0.3333, 0.0682], ["N", 0.8333, 0.6667, 0.0682], ["N", 0.8333, 0.1667, 0.0682], ["Ga", 0.0, 0.5, 0.1095], ["Ga", 0.1667, 0.8333, 0.1095], ["Ga", 0.0, 0.0, 0.1095], ["Ga", 0.1667, 0.3333, 0.1095], ["Ga", 0.3333, 0.6667, 0.1095], ["Ga", 0.3333, 0.1667, 0.1095], ["Ga", 0.5, 0.5, 0.1095], ["Ga", 0.6667, 0.8333, 0.1095], ["Ga", 0.5, 0.0, 0.1095], ["Ga", 0.6667, 0.3333, 0.1095], ["Ga", 0.8333, 0.6667, 0.1095], ["Ga", 0.8333, 0.1667, 0.1095], ["N", 0.1667, 0.6667, 0.123], ["N", 0.3333, 1.0, 0.123], ["N", 0.1667, 0.1667, 0.123], ["N", 0.3333, 0.5, 0.123], ["N", 0.5, 0.8333, 0.123], ["N", 0.5, 0.3333, 0.123], ["N", 0.6667, 0.6667, 0.123], ["N", 0.8333, 1.0, 0.123], ["N", 0.6667, 0.1667, 0.123], ["N", 0.8333, 0.5, 0.123], ["N", 0.0, 0.8333, 0.123], ["N", 1.0, 0.3333, 0.123], ["Ga", 0.1667, 0.6667, 0.1643], ["Ga", 0.3333, 1.0, 0.1643], ["Ga", 0.1667, 0.1667, 0.1643], ["Ga", 0.3333, 0.5, 0.1643], ["Ga", 0.5, 0.8333, 0.1643], ["Ga", 0.5, 0.3333, 0.1643], ["Ga", 0.6667, 0.6667, 0.1643], ["Ga", 0.8333, 1.0, 0.1643], ["Ga", 0.6667, 0.1667, 0.1643], ["Ga", 0.8333, 0.5, 0.1643], ["Ga", 0.0, 0.8333, 0.1643], ["Ga", 1.0, 0.3333, 0.1643], ["N", 0.0, 0.5, 0.1778], ["N", 0.1667, 0.8333, 0.1778], ["N", 0.0, 0.0, 0.1778], ["N", 0.1667, 0.3333, 0.1778], ["N", 0.3333, 0.6667, 0.1778], ["N", 0.3333, 0.1667, 0.1778], ["N", 0.5, 0.5, 0.1778], ["N", 0.6667, 0.8333, 0.1778], ["N", 0.5, 0.0, 0.1778], ["N", 0.6667, 0.3333, 0.1778], ["N", 0.8333, 0.6667, 0.1778], ["N", 0.8333, 0.1667, 0.1778], ["Ga", 0.0, 0.5, 0.219], ["Ga", 0.1667, 0.8333, 0.219], ["Ga", 0.0, 0.0, 0.219], ["Ga", 0.1667, 0.3333, 0.219], ["Ga", 0.3333, 0.6667, 0.219], ["Ga", 0.3333, 0.1667, 0.219], ["Ga", 0.5, 0.5, 0.219], ["Ga", 0.6667, 0.8333, 0.219], ["Ga", 0.5, 0.0, 0.219], ["Ga", 0.6667, 0.3333, 0.219], ["Ga", 0.8333, 0.6667, 0.219], ["Ga", 0.8333, 0.1667, 0.219], ["N", 0.1667, 0.6667, 0.2325], ["N", 0.3333, 1.0, 0.2325], ["N", 0.1667, 0.1667, 0.2325], ["N", 0.3333, 0.5, 0.2325], ["N", 0.5, 0.8333, 0.2325], ["N", 0.5, 0.3333, 0.2325], ["N", 0.6667, 0.6667, 0.2325], ["N", 0.8333, 1.0, 0.2325], ["N", 0.6667, 0.1667, 0.2325], ["N", 0.8333, 0.5, 0.2325], ["N", 0.0, 0.8333, 0.2325], ["N", 1.0, 0.3333, 0.2325], ["H", 0.3333, 1.0, 0.254], ["H", 0.1667, 0.1667, 0.254], ["H", 0.3333, 0.5, 0.254], ["H", 0.5, 0.8333, 0.254], ["H", 0.6667, 0.6667, 0.254], ["H", 0.6667, 0.1667, 0.254], ["H", 0.8333, 0.5, 0.254], ["H", 0.0, 0.8333, 0.254], ["H", 1.0, 0.3333, 0.254], ["O", 0.4353, 0.0425, 0.9118], ["O", 0.6238, 0.7805, 0.9597], ["Al", 0.1047, 0.8421, 0.8394], ["O", 0.5191, 0.5466, 0.7142], ["O", 0.3116, 0.9574, 0.7151], ["O", 0.2987, 0.9484, 0.8394], ["Al", 0.6093, 0.5656, 0.7966], ["O", 0.976, 0.2667, 0.7772], ["N", 0.5613, 0.2298, 0.8603], ["Al", 0.8836, 0.358, 0.9369], ["O", 0.4732, 0.4782, 0.9613], ["O", 0.9547, 0.4075, 0.7291], ["Al", 0.3125, 0.3527, 0.6403], ["O", 0.4553, 0.5389, 0.8158], ["O", 0.3609, 0.1706, 0.9605], ["O", 0.1842, 0.7368, 0.7471], ["O", 0.5085, 0.207, 0.6807], ["Al", 0.001, 0.3305, 0.8123], ["O", 0.0295, 0.35, 0.9217], ["O", 0.0631, 0.0334, 0.6352], ["Be", 0.2131, 0.0844, 0.6431], ["Al", 0.307, 0.6853, 0.7538], ["O", 0.1051, 0.6943, 0.8547], ["O", 0.5212, 0.6983, 0.6749], ["Al", 0.8307, 0.4629, 0.7406], ["Al", 0.8882, 0.0942, 0.7907], ["O", 0.1404, 0.9658, 0.923], ["Al", 0.1194, 0.0411, 0.8905], ["O", 0.9593, 0.8013, 0.7495], ["Al", 0.4964, 0.816, 0.6532], ["O", 0.2598, 0.0119, 0.6641], ["O", 0.5384, 0.6857, 0.9116], ["N", 0.3683, 0.782, 0.8849], ["Al", 0.6556, 0.1031, 0.9391], ["O", 0.8403, 0.1764, 0.9579], ["Al", 0.0051, 0.3331, 0.6426], ["Al", 0.1671, 0.4883, 0.9471], ["N", 0.3454, 0.2146, 0.6292], ["Al", 0.9883, 0.9956, 0.6742], ["Al", 0.5266, 0.714, 0.712], ["O", 0.6572, 0.2319, 0.8048], ["O", 0.9014, 0.5399, 0.7723], ["Al", 0.3477, 0.5983, 0.7996], ["O", 0.8562, 0.175, 0.631], ["O", 0.5531, 0.4618, 0.768], ["O", 0.6564, 0.8548, 0.7312], ["O", 0.8237, 0.8781, 0.6491], ["O", 0.866, 0.166, 0.8236], ["Al", 0.4631, 0.6186, 0.9457], ["Al", 0.9725, 0.5009, 0.6946], ["Al", 0.5064, 0.5345, 0.6734], ["Be", 0.7224, 0.0176, 0.7006], ["N", 0.2203, 0.52, 0.7713], ["O", 0.6793, 0.5631, 0.6708], ["N", 0.719, 0.2648, 0.9198], ["O", 0.5593, 0.9537, 0.8355], ["O", 0.854, 0.6408, 0.6328], ["Al", 0.0817, 0.3881, 0.7518], ["Al", 0.1387, 0.5597, 0.8404], ["O", 0.3248, 0.6309, 0.9637], ["O", 0.2904, 0.1494, 0.8785], ["O", 0.1555, 0.3361, 0.6281], ["Al", 0.7674, 0.0061, 0.652], ["N", 0.8848, 0.0736, 0.6857], ["Be", 0.3755, 0.3016, 0.8889], ["Al", 0.4942, 0.1944, 0.6428], ["Al", 0.27, 0.7919, 0.7047], ["O", 0.0769, 0.6734, 0.9145], ["O", 0.4741, 0.5033, 0.6326], ["O", 0.9098, 0.601, 0.7161], ["O", 0.6499, 0.3409, 0.6285], ["Al", 0.8879, 0.5605, 0.809], ["O", 0.1219, 0.6494, 0.683], ["O", 0.0337, 0.4999, 0.6301], ["O", 0.3273, 0.3898, 0.6766], ["O", 0.3663, 0.2578, 0.7219], ["O", 0.1, 0.1869, 0.9061], ["O", 0.3687, 0.7138, 0.7192], ["Al", 0.6756, 0.0918, 0.8156], ["Al", 0.6812, 0.8442, 0.9236], ["Al", 0.3231, 0.9242, 0.6458], ["Al", 0.6659, 0.2605, 0.699], ["O", 0.3037, 0.6843, 0.8262], ["O", 0.6215, 0.9604, 0.6754], ["Al", 0.1687, 0.3784, 0.8941], ["O", 0.8519, 0.8941, 0.9174], ["Al", 0.9094, 0.8357, 0.7837], ["O", 0.5123, 0.0296, 0.9626], ["Al", 0.0237, 0.1919, 0.9411], ["O", 0.6585, 0.3606, 0.7282], ["O", 0.1732, 0.7956, 0.6281], ["O", 0.1524, 0.3315, 0.9633], ["O", 0.3473, 0.8168, 0.6692], ["N", 0.0139, 0.5098, 0.9607], ["Al", 0.2331, 0.2788, 0.7057], ["O", 0.1362, 0.5011, 0.875], ["O", 0.6613, 0.3866, 0.9647], ["O", 0.3998, 0.272, 0.8262], ["O", 0.4586, 0.746, 0.7765], ["O", 0.7083, 0.5041, 0.8179], ["Al", 0.9728, 0.8939, 0.9401], ["O", 0.0522, 0.9296, 0.862], ["Al", 0.0453, 0.7208, 0.7664], ["O", 0.9237, 0.7341, 0.9595], ["O", 0.2074, 0.8467, 0.9626], ["O", 0.0163, 0.3726, 0.6784], ["Al", 0.3125, 0.0081, 0.9408], ["O", 0.8013, 0.4015, 0.6774], ["Al", 0.3301, 0.3838, 0.8352], ["O", 0.2905, 0.5242, 0.9177], ["Al", 0.9373, 0.236, 0.7038], ["O", 0.1552, 0.1116, 0.6916], ["Al", 0.054, 0.6882, 0.949], ["O", 0.004, 0.0397, 0.9616], ["O", 0.9381, 0.8211, 0.689], ["Al", 0.6376, 0.8423, 0.7682], ["N", 0.4829, 0.0367, 0.6293], ["O", 0.9767, 0.4716, 0.8216], ["Al", 0.3204, 0.0972, 0.6982], ["Al", 0.5217, 0.4083, 0.7341], ["O", 0.7089, 0.0063, 0.7843], ["O", 0.7178, 0.7473, 0.7859], ["Al", 0.3774, 0.1275, 0.8501], ["O", 0.3178, 0.3894, 0.8728], ["Al", 0.3919, 0.8486, 0.846], ["O", 0.7488, 0.1697, 0.7113], ["Be", 0.9362, 0.7527, 0.7176], ["O", 0.1751, 0.4007, 0.826], ["O", 0.4886, 0.3285, 0.9115], ["Al", 0.5723, 0.2295, 0.8978], ["Al", 0.8196, 0.7319, 0.6609], ["Al", 0.5039, 0.3419, 0.9484], ["O", 0.6188, 0.9598, 0.9166], ["Be", 0.4721, 0.9248, 0.903], ["Al", 0.182, 0.6574, 0.6467], ["N", 0.0035, 0.7574, 0.8047], ["O", 0.1032, 0.2933, 0.7241], ["Be", 0.4016, 0.6641, 0.8984], ["O", 0.9763, 0.0088, 0.7883], ["Al", 0.5982, 0.3167, 0.8265], ["Al", 0.7508, 0.4777, 0.6508], ["O", 0.6298, 0.8894, 0.6264], ["O", 0.3388, 0.6755, 0.63], ["Al", 0.1732, 0.6764, 0.8874]]}, "structure_after_r2scan": {"lattice_angstrom": [[9.567, 5.524, 0.0], [-9.567, 5.524, 0.0], [0.0, 0.0, 47.434]], "sites_fractional": [["Ga", 0.0036, 0.4994, 0.5906], ["Ga", 0.1673, 0.8272, 0.5899], ["Ga", 0.0066, 0.0011, 0.5962], ["Ga", 0.1633, 0.3306, 0.5882], ["Ga", 0.3359, 0.6655, 0.5907], ["Ga", 0.3334, 0.1694, 0.5902], ["Ga", 0.5008, 0.4998, 0.5933], ["Ga", 0.6622, 0.8352, 0.5918], ["Ga", 0.4983, 0.9998, 0.5919], ["Ga", 0.6653, 0.3304, 0.5891], ["Ga", 0.837, 0.664, 0.5936], ["Ga", 0.8303, 0.1605, 0.5914], ["N", 0.1674, 0.6616, 0.5766], ["N", 0.3281, 0.9991, 0.5769], ["N", 0.1628, 0.1635, 0.5774], ["N", 0.3347, 0.4976, 0.5778], ["N", 0.4967, 0.8329, 0.5765], ["N", 0.5025, 0.3371, 0.577], ["N", 0.6691, 0.6671, 0.5807], ["N", 0.8381, 0.9969, 0.5796], ["N", 0.6685, 0.1652, 0.5775], ["N", 0.8357, 0.4991, 0.5785], ["N", 0.9994, 0.832, 0.5801], ["N", 0.9955, 0.3296, 0.5775], ["Ga", 0.1673, 0.6662, 0.5361], ["Ga", 0.3329, 0.0, 0.5366], ["Ga", 0.1656, 0.1649, 0.5367], ["Ga", 0.3344, 0.5004, 0.5367], ["Ga", 0.4993, 0.8337, 0.5364], ["Ga", 0.4998, 0.3342, 0.5364], ["Ga", 0.6668, 0.6666, 0.538], ["Ga", 0.835, 0.9995, 0.5378], ["Ga", 0.6667, 0.1658, 0.5366], ["Ga", 0.834, 0.5004, 0.5369], ["Ga", 0.9998, 0.8341, 0.5379], ["Ga", 0.9988, 0.3327, 0.5364], ["N", 0.0, 0.5, 0.5233], ["N", 0.1667, 0.8333, 0.5233], ["N", 0.0, 0.0, 0.5233], ["N", 0.1667, 0.3333, 0.5233], ["N", 0.3333, 0.6667, 0.5233], ["N", 0.3333, 0.1667, 0.5233], ["N", 0.5, 0.5, 0.5233], ["N", 0.6667, 0.8333, 0.5233], ["N", 0.5, 0.0, 0.5233], ["N", 0.6667, 0.3333, 0.5233], ["N", 0.8333, 0.6667, 0.5233], ["N", 0.8333, 0.1667, 0.5233], ["Ga", 0.0, 0.5, 0.482], ["Ga", 0.1667, 0.8333, 0.482], ["Ga", 0.0, 0.0, 0.482], ["Ga", 0.1667, 0.3333, 0.482], ["Ga", 0.3333, 0.6667, 0.482], ["Ga", 0.3333, 0.1667, 0.482], ["Ga", 0.5, 0.5, 0.482], ["Ga", 0.6667, 0.8333, 0.482], ["Ga", 0.5, 0.0, 0.482], ["Ga", 0.6667, 0.3333, 0.482], ["Ga", 0.8333, 0.6667, 0.482], ["Ga", 0.8333, 0.1667, 0.482], ["N", 0.1667, 0.6667, 0.4685], ["N", 0.3333, 1.0, 0.4685], ["N", 0.1667, 0.1667, 0.4685], ["N", 0.3333, 0.5, 0.4685], ["N", 0.5, 0.8333, 0.4685], ["N", 0.5, 0.3333, 0.4685], ["N", 0.6667, 0.6667, 0.4685], ["N", 0.8333, 1.0, 0.4685], ["N", 0.6667, 0.1667, 0.4685], ["N", 0.8333, 0.5, 0.4685], ["N", 0.0, 0.8333, 0.4685], ["N", 1.0, 0.3333, 0.4685], ["Ga", 0.1667, 0.6667, 0.4272], ["Ga", 0.3333, 1.0, 0.4272], ["Ga", 0.1667, 0.1667, 0.4272], ["Ga", 0.3333, 0.5, 0.4272], ["Ga", 0.5, 0.8333, 0.4272], ["Ga", 0.5, 0.3333, 0.4272], ["Ga", 0.6667, 0.6667, 0.4272], ["Ga", 0.8333, 1.0, 0.4272], ["Ga", 0.6667, 0.1667, 0.4272], ["Ga", 0.8333, 0.5, 0.4272], ["Ga", 0.0, 0.8333, 0.4272], ["Ga", 1.0, 0.3333, 0.4272], ["N", 0.0, 0.5, 0.4138], ["N", 0.1667, 0.8333, 0.4138], ["N", 0.0, 0.0, 0.4138], ["N", 0.1667, 0.3333, 0.4138], ["N", 0.3333, 0.6667, 0.4138], ["N", 0.3333, 0.1667, 0.4138], ["N", 0.5, 0.5, 0.4138], ["N", 0.6667, 0.8333, 0.4138], ["N", 0.5, 0.0, 0.4138], ["N", 0.6667, 0.3333, 0.4138], ["N", 0.8333, 0.6667, 0.4138], ["N", 0.8333, 0.1667, 0.4138], ["Ga", 0.0, 0.5, 0.3725], ["Ga", 0.1667, 0.8333, 0.3725], ["Ga", 0.0, 0.0, 0.3725], ["Ga", 0.1667, 0.3333, 0.3725], ["Ga", 0.3333, 0.6667, 0.3725], ["Ga", 0.3333, 0.1667, 0.3725], ["Ga", 0.5, 0.5, 0.3725], ["Ga", 0.6667, 0.8333, 0.3725], ["Ga", 0.5, 0.0, 0.3725], ["Ga", 0.6667, 0.3333, 0.3725], ["Ga", 0.8333, 0.6667, 0.3725], ["Ga", 0.8333, 0.1667, 0.3725], ["N", 0.1667, 0.6667, 0.359], ["N", 0.3333, 1.0, 0.359], ["N", 0.1667, 0.1667, 0.359], ["N", 0.3333, 0.5, 0.359], ["N", 0.5, 0.8333, 0.359], ["N", 0.5, 0.3333, 0.359], ["N", 0.6667, 0.6667, 0.359], ["N", 0.8333, 1.0, 0.359], ["N", 0.6667, 0.1667, 0.359], ["N", 0.8333, 0.5, 0.359], ["N", 0.0, 0.8333, 0.359], ["N", 1.0, 0.3333, 0.359], ["H", 0.3333, 1.0, 0.3375], ["H", 0.1667, 0.1667, 0.3375], ["H", 0.3333, 0.5, 0.3375], ["H", 0.5, 0.8333, 0.3375], ["H", 0.6667, 0.6667, 0.3375], ["H", 0.6667, 0.1667, 0.3375], ["H", 0.8333, 0.5, 0.3375], ["H", 0.0, 0.8333, 0.3375], ["H", 1.0, 0.3333, 0.3375], ["Ga", 0.9978, 0.4987, 0.0004], ["Ga", 0.1748, 0.8397, 0.0014], ["Ga", 0.9996, 0.0072, 0.0005], ["Ga", 0.1681, 0.3341, 0.0017], ["Ga", 0.3314, 0.6669, 0.0017], ["Ga", 0.3346, 0.1653, 0.0002], ["Ga", 0.4987, 0.4971, 0.0007], ["Ga", 0.6585, 0.8269, 0.9975], ["Ga", 0.5051, 0.0054, 0.0005], ["Ga", 0.6665, 0.3407, 0.0005], ["Ga", 0.8413, 0.6733, 0.9981], ["Ga", 0.8325, 0.1686, 0.9989], ["N", 0.1656, 0.6682, 0.0141], ["N", 0.3379, 0.0036, 0.0144], ["N", 0.1688, 0.1676, 0.0136], ["N", 0.3345, 0.5006, 0.0146], ["N", 0.4996, 0.8338, 0.0134], ["N", 0.4954, 0.3319, 0.0146], ["N", 0.67, 0.6664, 0.0117], ["N", 0.8258, 0.9972, 0.012], ["N", 0.6723, 0.1751, 0.0135], ["N", 0.8362, 0.5074, 0.0136], ["N", 0.0049, 0.8414, 0.0131], ["N", 0.9984, 0.3317, 0.014], ["Ga", 0.1663, 0.6666, 0.055], ["Ga", 0.3342, 0.0008, 0.0551], ["Ga", 0.1675, 0.1668, 0.0548], ["Ga", 0.3336, 0.4999, 0.0552], ["Ga", 0.5004, 0.8336, 0.0545], ["Ga", 0.4992, 0.333, 0.0551], ["Ga", 0.6678, 0.6669, 0.0539], ["Ga", 0.8314, 0.9995, 0.054], ["Ga", 0.668, 0.1683, 0.0545], ["Ga", 0.8338, 0.5014, 0.0545], ["Ga", 0.0004, 0.8341, 0.0544], ["Ga", 0.9991, 0.3329, 0.0548], ["N", 0.0, 0.5, 0.0682], ["N", 0.1667, 0.8333, 0.0682], ["N", 0.0, 0.0, 0.0682], ["N", 0.1667, 0.3333, 0.0682], ["N", 0.3333, 0.6667, 0.0682], ["N", 0.3333, 0.1667, 0.0682], ["N", 0.5, 0.5, 0.0682], ["N", 0.6667, 0.8333, 0.0682], ["N", 0.5, 0.0, 0.0682], ["N", 0.6667, 0.3333, 0.0682], ["N", 0.8333, 0.6667, 0.0682], ["N", 0.8333, 0.1667, 0.0682], ["Ga", 0.0, 0.5, 0.1095], ["Ga", 0.1667, 0.8333, 0.1095], ["Ga", 0.0, 0.0, 0.1095], ["Ga", 0.1667, 0.3333, 0.1095], ["Ga", 0.3333, 0.6667, 0.1095], ["Ga", 0.3333, 0.1667, 0.1095], ["Ga", 0.5, 0.5, 0.1095], ["Ga", 0.6667, 0.8333, 0.1095], ["Ga", 0.5, 0.0, 0.1095], ["Ga", 0.6667, 0.3333, 0.1095], ["Ga", 0.8333, 0.6667, 0.1095], ["Ga", 0.8333, 0.1667, 0.1095], ["N", 0.1667, 0.6667, 0.123], ["N", 0.3333, 1.0, 0.123], ["N", 0.1667, 0.1667, 0.123], ["N", 0.3333, 0.5, 0.123], ["N", 0.5, 0.8333, 0.123], ["N", 0.5, 0.3333, 0.123], ["N", 0.6667, 0.6667, 0.123], ["N", 0.8333, 1.0, 0.123], ["N", 0.6667, 0.1667, 0.123], ["N", 0.8333, 0.5, 0.123], ["N", 0.0, 0.8333, 0.123], ["N", 1.0, 0.3333, 0.123], ["Ga", 0.1667, 0.6667, 0.1643], ["Ga", 0.3333, 1.0, 0.1643], ["Ga", 0.1667, 0.1667, 0.1643], ["Ga", 0.3333, 0.5, 0.1643], ["Ga", 0.5, 0.8333, 0.1643], ["Ga", 0.5, 0.3333, 0.1643], ["Ga", 0.6667, 0.6667, 0.1643], ["Ga", 0.8333, 1.0, 0.1643], ["Ga", 0.6667, 0.1667, 0.1643], ["Ga", 0.8333, 0.5, 0.1643], ["Ga", 0.0, 0.8333, 0.1643], ["Ga", 1.0, 0.3333, 0.1643], ["N", 0.0, 0.5, 0.1778], ["N", 0.1667, 0.8333, 0.1778], ["N", 0.0, 0.0, 0.1778], ["N", 0.1667, 0.3333, 0.1778], ["N", 0.3333, 0.6667, 0.1778], ["N", 0.3333, 0.1667, 0.1778], ["N", 0.5, 0.5, 0.1778], ["N", 0.6667, 0.8333, 0.1778], ["N", 0.5, 0.0, 0.1778], ["N", 0.6667, 0.3333, 0.1778], ["N", 0.8333, 0.6667, 0.1778], ["N", 0.8333, 0.1667, 0.1778], ["Ga", 0.0, 0.5, 0.219], ["Ga", 0.1667, 0.8333, 0.219], ["Ga", 0.0, 0.0, 0.219], ["Ga", 0.1667, 0.3333, 0.219], ["Ga", 0.3333, 0.6667, 0.219], ["Ga", 0.3333, 0.1667, 0.219], ["Ga", 0.5, 0.5, 0.219], ["Ga", 0.6667, 0.8333, 0.219], ["Ga", 0.5, 0.0, 0.219], ["Ga", 0.6667, 0.3333, 0.219], ["Ga", 0.8333, 0.6667, 0.219], ["Ga", 0.8333, 0.1667, 0.219], ["N", 0.1667, 0.6667, 0.2325], ["N", 0.3333, 1.0, 0.2325], ["N", 0.1667, 0.1667, 0.2325], ["N", 0.3333, 0.5, 0.2325], ["N", 0.5, 0.8333, 0.2325], ["N", 0.5, 0.3333, 0.2325], ["N", 0.6667, 0.6667, 0.2325], ["N", 0.8333, 1.0, 0.2325], ["N", 0.6667, 0.1667, 0.2325], ["N", 0.8333, 0.5, 0.2325], ["N", 0.0, 0.8333, 0.2325], ["N", 1.0, 0.3333, 0.2325], ["H", 0.3333, 1.0, 0.254], ["H", 0.1667, 0.1667, 0.254], ["H", 0.3333, 0.5, 0.254], ["H", 0.5, 0.8333, 0.254], ["H", 0.6667, 0.6667, 0.254], ["H", 0.6667, 0.1667, 0.254], ["H", 0.8333, 0.5, 0.254], ["H", 0.0, 0.8333, 0.254], ["H", 1.0, 0.3333, 0.254], ["O", 0.4205, 0.0346, 0.9124], ["O", 0.6134, 0.7744, 0.9595], ["Al", 0.0858, 0.8297, 0.8392], ["O", 0.5154, 0.5346, 0.7145], ["O", 0.3101, 0.9463, 0.7148], ["O", 0.2796, 0.9368, 0.8394], ["Al", 0.5934, 0.5508, 0.7967], ["O", 0.9651, 0.2515, 0.7778], ["N", 0.5412, 0.2167, 0.8603], ["Al", 0.873, 0.3565, 0.9361], ["O", 0.4645, 0.4722, 0.961], ["O", 0.9486, 0.3927, 0.7292], ["Al", 0.3106, 0.345, 0.6405], ["O", 0.4403, 0.5268, 0.8159], ["O", 0.3526, 0.1639, 0.9602], ["O", 0.1726, 0.7247, 0.7469], ["O", 0.5053, 0.1969, 0.6807], ["Al", 0.9841, 0.315, 0.8129], ["O", 0.02, 0.3488, 0.9217], ["O", 0.0609, 0.024, 0.635], ["Be", 0.2101, 0.0767, 0.6439], ["Al", 0.2935, 0.6711, 0.7537], ["O", 0.0889, 0.6828, 0.8544], ["O", 0.5139, 0.6844, 0.6753], ["Al", 0.8244, 0.448, 0.7408], ["Al", 0.8723, 0.0788, 0.791], ["O", 0.1231, 0.9602, 0.9223], ["Al", 0.0989, 0.0336, 0.8896], ["O", 0.9461, 0.7846, 0.7496], ["Al", 0.4929, 0.8035, 0.6534], ["O", 0.2586, 0.0024, 0.6639], ["O", 0.5261, 0.6799, 0.9111], ["N", 0.3537, 0.7749, 0.8849], ["Al", 0.6503, 0.0988, 0.9384], ["O", 0.8356, 0.1742, 0.9575], ["Al", 0.0029, 0.3233, 0.6432], ["Al", 0.1568, 0.4838, 0.9469], ["N", 0.3426, 0.2064, 0.6294], ["Al", 0.9835, 0.9837, 0.6744], ["Al", 0.5171, 0.6998, 0.7123], ["O", 0.6406, 0.2184, 0.8046], ["O", 0.8894, 0.5252, 0.7726], ["Al", 0.3366, 0.5899, 0.7996], ["O", 0.8544, 0.1656, 0.6311], ["O", 0.5375, 0.4439, 0.7686], ["O", 0.6466, 0.8442, 0.7307], ["O", 0.8212, 0.8669, 0.6491], ["O", 0.8476, 0.15, 0.8235], ["Al", 0.451, 0.6109, 0.9451], ["Al", 0.9684, 0.4879, 0.695], ["Al", 0.5039, 0.5232, 0.6741], ["Be", 0.7155, 0.0023, 0.7013], ["N", 0.2085, 0.5077, 0.7718], ["O", 0.6766, 0.5523, 0.671], ["N", 0.7098, 0.2586, 0.9187], ["O", 0.5406, 0.9407, 0.8347], ["O", 0.8508, 0.6299, 0.6329], ["Al", 0.0737, 0.3714, 0.7525], ["Al", 0.1239, 0.5475, 0.8402], ["O", 0.3153, 0.6254, 0.9636], ["O", 0.2718, 0.1396, 0.8787], ["O", 0.1536, 0.3283, 0.6282], ["Al", 0.7639, 0.9946, 0.6525], ["N", 0.8799, 0.0608, 0.686], ["Be", 0.3628, 0.2927, 0.8885], ["Al", 0.491, 0.1853, 0.6429], ["Al", 0.2633, 0.7794, 0.7046], ["O", 0.0606, 0.6677, 0.9139], ["O", 0.4726, 0.4946, 0.6327], ["O", 0.9032, 0.5858, 0.7162], ["O", 0.6469, 0.332, 0.6285], ["Al", 0.8718, 0.5455, 0.8092], ["O", 0.1163, 0.6371, 0.6829], ["O", 0.0314, 0.4902, 0.6302], ["O", 0.3243, 0.3794, 0.6769], ["O", 0.3612, 0.2444, 0.7218], ["O", 0.0831, 0.1805, 0.9058], ["O", 0.3575, 0.6971, 0.7192], ["Al", 0.6586, 0.078, 0.8151], ["Al", 0.6675, 0.8384, 0.9231], ["Al", 0.3211, 0.9142, 0.6459], ["Al", 0.6607, 0.2469, 0.6993], ["O", 0.2884, 0.6731, 0.826], ["O", 0.6168, 0.9474, 0.6755], ["Al", 0.1578, 0.3729, 0.894], ["O", 0.8384, 0.8885, 0.9169], ["Al", 0.8935, 0.8191, 0.7833], ["O", 0.519, 0.0249, 0.9633], ["Al", 0.011, 0.1889, 0.941], ["O", 0.6521, 0.3471, 0.7284], ["O", 0.1717, 0.7865, 0.628], ["O", 0.1424, 0.3275, 0.9631], ["O", 0.3421, 0.8041, 0.6691], ["N", 0.0045, 0.5075, 0.9604], ["Al", 0.2283, 0.2669, 0.7059], ["O", 0.1253, 0.495, 0.8751], ["O", 0.6535, 0.3821, 0.9644], ["O", 0.38, 0.2583, 0.8261], ["O", 0.4466, 0.7339, 0.776], ["O", 0.6921, 0.4898, 0.818], ["Al", 0.9578, 0.8893, 0.9399], ["O", 0.0327, 0.9184, 0.8615], ["Al", 0.0335, 0.7062, 0.7668], ["O", 0.9131, 0.731, 0.9594], ["O", 0.1971, 0.8448, 0.9617], ["O", 0.0125, 0.3601, 0.6789], ["Al", 0.2911, 0.0034, 0.939], ["O", 0.7968, 0.3878, 0.6776], ["Al", 0.3141, 0.3727, 0.8352], ["O", 0.2806, 0.5183, 0.9178], ["Al", 0.9315, 0.2227, 0.7043], ["O", 0.1525, 0.1021, 0.6906], ["Al", 0.0429, 0.6848, 0.9484], ["O", 0.9932, 0.0358, 0.9615], ["O", 0.9356, 0.8093, 0.6892], ["Al", 0.6252, 0.8302, 0.7679], ["N", 0.4799, 0.0284, 0.6291], ["O", 0.9614, 0.4573, 0.8218], ["Al", 0.317, 0.0861, 0.6982], ["Al", 0.5153, 0.3939, 0.7345], ["O", 0.6938, 0.9936, 0.7838], ["O", 0.7018, 0.7313, 0.7851], ["Al", 0.3579, 0.1156, 0.8502], ["O", 0.306, 0.3823, 0.873], ["Al", 0.3742, 0.8382, 0.8458], ["O", 0.7424, 0.1556, 0.7116], ["Be", 0.9289, 0.7372, 0.7178], ["O", 0.1569, 0.3853, 0.827], ["O", 0.4754, 0.3196, 0.9114], ["Al", 0.5601, 0.2215, 0.8974], ["Al", 0.8172, 0.7211, 0.6611], ["Al", 0.4959, 0.3362, 0.948], ["O", 0.6072, 0.9547, 0.9155], ["Be", 0.4575, 0.9179, 0.9031], ["Al", 0.1796, 0.6479, 0.647], ["N", 0.9877, 0.7425, 0.8047], ["O", 0.0972, 0.2781, 0.7246], ["Be", 0.3886, 0.6576, 0.898], ["O", 0.958, 0.9914, 0.7882], ["Al", 0.58, 0.3017, 0.8263], ["Al", 0.7482, 0.4664, 0.6512], ["O", 0.6266, 0.8782, 0.6267], ["O", 0.336, 0.6664, 0.6297], ["Al", 0.1582, 0.6682, 0.887]]}, "definitions": "The barrier for holes is the channel's valence edge less the insulator's, and that for electrons is the insulator's conduction edge less the channel's. By our own rule, the glass's valence edge passes over one filled level for every 20 anions, which in oxides usually puts it 0.2 to 0.7 eV under the highest, and with nitrogen can put it further. Its conduction edge passes over up to as many empty levels that are spread over fewer than ten atoms.", "run_times": ["r²SCAN and HSE06 on the channel's crystal (4 atoms): 11 s on 16 vCPUs (Intel Xeon).", "melt, quench and vibrations of the glass with PET-MAD, 6 runs (124 atoms): 2,206 to 2,318 s each on 4 vCPUs (AMD EPYC).", "r²SCAN relaxation of the glass in the DFT code, 6 runs (124 atoms): 86 to 354 s each on 16 vCPUs (AMD EPYC, Intel Xeon).", "levels of the glass in the DFT code, once with HSE06 and twice with dielectric-dependent PBE0, 6 runs (124 atoms): 117 to 276 s each on 16 vCPUs (AMD EPYC, Intel Xeon).", "melt and quench of the insulator on the channel with PET-MAD, 10 runs (312 atoms): 999 to 1,919 s each on 16 vCPUs (AMD EPYC, Intel Xeon).", "r²SCAN relaxation of the stack in the DFT code, 10 runs (402 atoms): 303 to 909 s each on 16 vCPUs (AMD EPYC, Intel Xeon)."]}